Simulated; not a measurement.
{"formula": "CuMg2WO6", "space_group": "P2_1/c", "property": "refractive index and optical absorption", "method": {"name": "r²SCAN by independent particles, moved to HSE06's gap, without excitons, local fields, phonons or spin–orbit coupling", "program": "dft", "known_error": "We have no test on magnets, and in our tests on 54 other crystals with direct gaps over 1.2 eV, it missed the refractive index measured below the gap by 3% on average."}, "notes": ["The onsets share the error of HSE06's gap. In our tests on nine magnetic oxides of copper, HSE06's gap was always wider than the measured one, by 1.4 eV on average.", "The remaining notes are on the crystal's structure and ground state.", "r²SCAN can choose the wrong magnetic order, or give one to a crystal that really has none."], "caution": "Some of these results are doubtful; see the notes after them.", "values": {"refractive_index_at_long_wavelengths": 2.14, "electronic_permittivity": 4.6, "refractive_index_at_589_nm": 2.23, "refractive_index_at_589_nm_by_polarisation": {"at 47° from c": 2.1, "along b": 2.26, "at 17° from a": 2.32}, "birefringence_at_long_wavelengths": 0.176, "birefringence_at_589_nm": 0.223, "abbe_number": 16, "onset_of_direct_absorption_at_1_per_μm_eV": 3.49, "onset_above_band_gap_eV": 0.05, "onset_of_direct_absorption_at_10_per_μm_eV": 3.53, "direct_absorption_at_589_nm_per_μm": 0, "efficiency_of_an_ideal_solar_cell_0.5_μm_thick_by_direct_absorption_percent": 1.2}, "structure": {"cell": {"a": 4.986, "b": 5.105, "c": 9.578, "beta": 119.97}, "sites": [["Cu", "2a", 0, 0, 0], ["Mg", "4e", 0.2029, 0.0407, 0.7198], ["W", "2d", 0.5, 0, 0.5], ["O", "4e", 0.1464, 0.1923, 0.4634], ["O", "4e", 0.205, 0.7107, 0.3884], ["O", "4e", 0.449, 0.1223, 0.3014]], "relaxed_in": "r²SCAN", "starting_structure": "a calculated one from the Materials Project"}, "ground_state": {"method": "r²SCAN", "program": "dft", "energy_above_hull_meV_per_atom": 90, "magnetic_order": "antiferromagnetic"}, "notes_on_the_results": {"notes": ["Every transition is moved up by 1.95 eV, which makes the least direct gap 3.49 eV, as in HSE06. The band gap in HSE06 is 3.44 eV, and without phonons nothing is absorbed between the two.", "The transition across r²SCAN's least direct gap is weak: its Kane energy 2|p|²/m is 0.03 eV, as a mean over polarisations. The first transition at that point whose mean Kane energy is 1 eV or more lies 2.43 eV higher. But absorption is strong just above that gap, so the transition across the least direct gap doesn't describe the edge.", "The polarisations' onsets lie close together: their spread, from where one reaches 1 per μm to where all do, is 0.06 eV.", "Up to 10 eV, the mean ε₂, smoothed by 0.1 eV, has peaks of 2.7 at 3.6 eV and 6.1 at 6.4 eV.", "The shift exceeds the gap that it corrects, so the strength of the absorption near the edge is uncertain. Where that absorption is strong, the index is uncertain too, even at long wavelengths. In a magnet one shift for all transitions is crude, and those within an ion's own shell, which colour many such crystals, are missing. If p, d or f levels of W form a band edge, spin–orbit coupling mixes them, which can brighten a weak or forbidden transition, though not one that parity forbids.", "The remaining notes are on the crystal's structure and ground state.", "Without a U, the gap in r²SCAN of a compound with moments on an open d shell can be several times too narrow."]}, "run_times": {"this_property": ["HSE06 single point with band energies (40 atoms, 24 k-points, bands at 8 k-points, spin-polarised): 93 s on 32 vCPUs (AMD EPYC).", "r²SCAN single point with independent-particle optics (40 atoms, 96 k-points, 298 bands, k·p interpolation between the k-points, spin-polarised): 2.8 min on 16 vCPUs (AMD EPYC).", "r²SCAN single point with independent-particle optics (40 atoms, 96 k-points, 1 k-point for the optics, 73 empty bands, spin-polarised): 81 s on 16 vCPUs (AMD EPYC).", "Together these used 1.9 vCPU-hours."]}}